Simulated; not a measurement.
{"formula": "Cu2ZnIn2S5", "space_group": "Cm", "property": "quasiparticle band gap", "method": {"name": "G₀W₀ from r²SCAN with the DFT code's correction for the incomplete basis, without phonons or spin–orbit coupling, but for the values that name the coupling", "program": "The DFT code, with the basis correction from", "known_error": "In our tests on 40 compounds of Cu, G₀W₀ from r²SCAN with the basis correction and the self-energy's diagonal alone missed 26 measured band gaps by 0.3 eV on average (by 14% in the median) and by 0.8 at worst, and was too wide in 6 and too narrow in 20. It lay from 0.19 eV below to 0.78 eV above the 14 measured optical gaps, which excitons can lower, and differed from them by 7% in the median. Spin–orbit coupling was included in those tests."}, "notes": ["For the gap with spin–orbit coupling, each band edge is moved as the coupling moves it in r²SCAN.", "Coordinates of k are in the reciprocal axes of the conventional cell."], "caution": "Some of these results are doubtful; see the notes after them.", "values": {"band_gap_eV": 1.09, "gap_type": "direct, or nearly so", "valence_top_at": "Γ", "conduction_bottom_at": "Γ", "least_direct_gap_eV": 1.09, "numerical_error_eV": 0.25, "quasiparticle_weight_at_valence_top": 0.68, "quasiparticle_weight_at_conduction_bottom": 0.76, "gap_between_the_same_states_in_r²SCAN_eV": 0.32, "gap_between_the_same_states_with_bare_exchange_eV": 9.2, "band_gap_with_spin_orbit_eV": 1.09, "least_direct_gap_with_spin_orbit_eV": 1.09}, "structure": {"cell": {"a": 20.263, "b": 3.91, "c": 5.477, "beta": 105.68}, "sites": [["Cu", "2a", 0, 0, 0], ["Cu", "2a", 0.1998, 0, 0.2017], ["Zn", "2a", 0.4062, 0, 0.4154], ["In", "2a", 0.5965, 0, 0.6031], ["In", "2a", 0.8025, 0, 0.8183], ["S", "2a", 0.1005, 0, 0.3269], ["S", "2a", 0.3004, 0, 0.5311], ["S", "2a", 0.4963, 0, 0.7749], ["S", "2a", 0.7001, 0, 0.98], ["S", "2a", 0.9073, 0, 0.1755]], "relaxed_in": "r²SCAN", "starting_structure": "a calculated one from the Materials Project"}, "ground_state": {"method": "r²SCAN", "program": "dft", "energy_above_hull_meV_per_atom": 12, "band_gap_eV": 0.32, "magnetic_order": "none"}, "notes_on_the_results": {"notes": ["Other k-points, in another valley or along a flat band, lie so near an edge in energy that whether the gap is direct is too close to tell. Taken at face value, the valence band is about as high at the zone-boundary point k = (1, 0, 0) as at Γ.", "On 200 k-points, with the screening and the empty bands cut off at 100 eV, G₀W₀'s gap is an unconverged 0.61 eV between the final edge states. Extrapolating the mesh, from 72 and 200 points, changes that by +0.05 eV. The DFT code's own correction for the incomplete basis, taken from two further runs on 72 k-points, one without it and one with it and with the program's own choice of bands and screening cutoff, changes it by +0.44 eV. The numerical error is about ±0.25 eV, mostly from the basis. The basis's share of that error isn't measured for this crystal, but is taken as 40% of the correction, and at least 0.25 eV.", "The compact d levels of Cu and Zn converge very slowly with the basis in GW, so where they form a band edge, the gap rests on the DFT code's correction for that basis, and may be off by a few tenths of an eV. Its accuracy isn't established for Zn, where the error may be larger.", "Spin–orbit coupling changes r²SCAN's gap by under 0.02 eV.", "As is usual, this G₀W₀ takes only the self-energy's diagonal, and linearises the quasiparticle equation. The weights Z are from the runs without the basis correction.", "The DFT code gives the quasiparticle levels and their correction for the basis, and our own scripts extrapolate them in k-points and interpolate them onto a denser mesh of k-points."]}, "run_times": {"this_property": ["G₀W₀@r²SCAN quasiparticle energies with their ground state (10 atoms, 25 k-points, 527 bands, 100 eV screening cutoff): 69 s on 4 vCPUs (Intel Xeon).", "G₀W₀@r²SCAN quasiparticle energies with their ground state (10 atoms, 72 k-points, 527 bands, 100 eV screening cutoff): 2.2 min on 16 vCPUs (Intel Xeon).", "G₀W₀@r²SCAN quasiparticle energies with their ground state (10 atoms, 200 k-points, 527 bands, 100 eV screening cutoff): 5.2 min on 60 vCPUs (Intel Xeon).", "r²SCAN single point with band energies, 2 runs (10 atoms, 120 k-points): 28 s (bands at 44 k-points) and 35 s (bands at 26 k-points) on 4 vCPUs (Intel Xeon).", "G₀W₀@r²SCAN quasiparticle energies without the basis correction, with their ground state (10 atoms, 72 k-points, 527 bands, 100 eV screening cutoff): 14 min on 4 vCPUs (Intel Xeon).", "G₀W₀@r²SCAN quasiparticle energies with the basis correction, with their ground state (10 atoms, 72 k-points, 323 bands, 100 eV screening cutoff): 10 min on 4 vCPUs (Intel Xeon).", "r²SCAN+SOC single point with band energies (10 atoms, 80 k-points, with a search for the band edges over many further k-points): 23 s on 16 vCPUs (AMD EPYC).", "Together these used 7.7 vCPU-hours."]}}